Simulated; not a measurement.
{"formula": "Fr2PdC2", "space_group": "P-3m1", "property": "band gap", "method": {"name": "HSE06, without phonons or spin–orbit coupling, but for the values that name the coupling", "program": "dft", "known_error": "In our tests on nine compounds of Pd, Pt or Ir without moments, none an oxide, fluoride or chloride, HSE06 missed the measured gap by 0.3 eV on average, either way."}, "notes": ["The change that spin–orbit coupling makes to the gap is from HSE06 made self-consistent with it.", "The remaining notes are on the crystal's structure and ground state.", "Nearly all the compounds of Fr from which the hull is built are copies of like elements' compounds, so a missing competing phase is likelier than usual."], "values": {"band_gap_eV": 2.53, "gap_type": "direct", "valence_top_at": "L", "conduction_bottom_at": "L", "least_direct_gap_eV": 2.53, "band_gap_with_spin_orbit_eV": 2.45, "least_direct_gap_with_spin_orbit_eV": 2.45}, "structure": {"cell": {"a": 5.806, "c": 5.283}, "sites": [["Fr", "2d", "1/3", "2/3", 0.2685], ["Pd", "1a", 0, 0, 0], ["C", "2c", 0, 0, 0.3805]], "relaxed_in": "r²SCAN", "starting_structure": "a guess, made by putting other elements into another crystal's structure, with its cell estimated from like compounds, by learned potentials and a fit to DFT's volumes"}, "ground_state": {"method": "r²SCAN", "program": "dft", "energy_above_hull_meV_per_atom": 45, "band_gap_eV": 1.87, "band_gap_with_spin_orbit_eV": 1.78, "magnetic_order": "none"}, "run_times": {"this_property": ["HSE06 single point with band energies, 2 runs (5 atoms): 11 s (36 k-points, bands at 1 k-point) and 20 s (80 k-points, bands at 4 k-points) on 16 vCPUs (Intel Xeon).", "HSE06+SOC single point with band energies (5 atoms, 36 k-points, bands at 1 k-point): 4.3 min on 32 vCPUs (Intel Xeon).", "Together these used 2.4 vCPU-hours."]}}